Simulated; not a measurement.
{"formula": "La2CuSbS5", "space_group": "Cmc2_1", "property": "effective masses", "method": {"name": "r²SCAN without spin–orbit coupling or phonons, as the bare bands' conductivity masses, averaged over each edge's carriers at 300 K", "program": "The DFT code and BoltzTraP2 26.3.1", "known_error": "In our tests against HSE06 with spin–orbit coupling, r²SCAN's mean masses were 8% off for the electrons of 12 semiconductors and 13% off for the holes of nine, which were mostly too light."}, "notes": ["A carrier's mass is the harmonic mean over directions.", "The distance to the next band is the least at one k-point, among the states within 0.1 eV of the edge.", "Spin–orbit coupling on its heavy atoms can change the masses markedly.", "Coordinates of k are in the reciprocal axes of the conventional cell.", "The remaining notes are on the crystal's structure and ground state.", "r²SCAN puts Cu's and Ag's filled d levels too high, so such a compound's gap is typically 0.6 to 1.1 eV too narrow, and can close."], "caution": "Some of these results are doubtful; see the notes after them.", "structure": {"cell": {"a": 4.065, "b": 17.515, "c": 11.884}, "sites": [["La", "4a", 0, 0.119, 0], ["La", "4a", 0, 0.1237, 0.3713], ["Cu", "4a", 0, 0.2479, 0.5665], ["Sb", "4a", 0, 0.4072, 0.2033], ["S", "4a", 0, 0.0317, 0.6041], ["S", "4a", 0, 0.2988, 0.3719], ["S", "4a", 0, 0.3083, 0.0291], ["S", "4a", 0, 0.3518, 0.6816], ["S", "4a", 0, 0.495, 0.3867]], "relaxed_in": "r²SCAN", "starting_structure": "a calculated one from the Alexandria database"}, "values": {"electron_mass_mₑ": 0.65, "electron_masses_by_direction_mₑ": {"along c": 0.47, "along a": 0.66, "along b": 1.0}, "electron_density_of_states_mass_mₑ": 1.2, "effective_density_of_conduction_states_at_300_K_per_cm3": 3.4e+19, "conduction_bottom_at": "near k = (0.45, 0, 0)", "distance_to_the_next_conduction_band_eV": 0.32, "hole_mass_mₑ": 1.1, "hole_masses_by_direction_mₑ": {"along c": 0.74, "along b": 1.2, "along a": 1.9}, "hole_density_of_states_mass_mₑ": 2.2, "effective_density_of_valence_states_at_300_K_per_cm3": 8.2e+19, "valence_top_at": "near k = (0.36, 1, 0)", "distance_to_the_next_valence_band_eV": 0.34}, "ground_state": {"method": "r²SCAN", "program": "dft", "energy_above_hull_meV_per_atom": 92, "magnetic_order": "none"}, "notes_on_the_results": {"notes": ["HSE06 puts the conduction bottom at zone-boundary point k = (0, 1, 0), so the electrons' masses may differ from these.", "The remaining notes are on the crystal's structure and ground state.", "Another structure of this formula, one from the Materials Project in space group Ima2, lies 90 meV per atom below the crystal."]}, "run_times": {"this_property": ["r²SCAN single point with band energies, 6 runs (18 atoms, 81 k-points): from 15 s (bands at 28 k-points) to 73 s (bands at 320 k-points) on 16 vCPUs (AMD EPYC), summing to 4.6 min.", "r²SCAN single point with band energies (18 atoms, 81 k-points, bands at 2 k-points): 33 s on 4 vCPUs (AMD EPYC).", "BoltzTraP2, band interpolation and Boltzmann transport (18 atoms, 6 bands, 621 irreducible k-points): 10 s on 4 vCPUs (AMD EPYC).", "Together these used 77 vCPU-minutes."]}}